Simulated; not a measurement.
{"formula": "In2O3", "space_group": "Pbcn", "property": "point defect", "of": {"defect": "Cl on O's site", "site": ["O", "8d", 0.1508, 0.3903, 0.3955]}, "method": {"name": "HSE06 supercell at one k-point, with the atoms held where r²SCAN left them after a search in PBEsol, and corrected for its size", "program": "VASP 6.6.1, with our DFT code for the band gap and the permittivities, and pydefect 0.10.1 for the correction", "known_error": "Twenty donors' levels were 0.13 eV from measured ones on average, but the eight deeper than 0.1 eV were 0.3 off and the worst 1.2."}, "notes": ["Charges from +1 to −1 were calculated, in a supercell of 80 atoms whose images lie 11.0 Å apart. There, at one mean-value k-point, away from Γ, VASP relaxed eleven defect structures with PBEsol, and then, with r²SCAN, the best at each charge that the defect held. A relaxation stops, often at its first step in the second functional, once it is predicted to gain under 4 meV more in the first or 8 meV in the second, and that gain is counted. One that runs out of steps may have up to 50 meV left. The size correction (after Kumagai and Oba) uses a static permittivity of 12.1 to 15.0 by axis. Of two sites it is on the one that is lowest at a charge of +1, by 0.18 eV in PBEsol. Its other charges were started only there, and on another site its levels may differ.", "Only the nearest neighbours are listed, so longer bonds may be left out.", "The remaining notes are on the crystal's structure and ground state.", "The gap of an oxide of Zn, Cd, In or tetravalent Sn in r²SCAN is often half the real one."], "caution": "Some of these results are doubtful; see the notes after them.", "structure": {"cell": {"a": 7.974, "b": 5.516, "c": 5.611}, "sites": [["In", "8d", 0.1146, 0.2475, 0.0288], ["O", "4c", 0, 0.9573, 0.25], ["O", "8d", 0.1508, 0.3903, 0.3955]], "relaxed_in": "r²SCAN", "starting_structure": "a calculated one from the Materials Project"}, "values": {"host_band_gap_eV": 2.48, "stable_charges": [1, 0], "transition_levels": [{"charges": "+1/0", "above_valence_band_eV": 2.46, "below_conduction_band_eV": 0.01, "kind": "shallow donor"}]}, "ground_state": {"method": "r²SCAN", "program": "our DFT code", "energy_above_hull_meV_per_atom": 39, "magnetic_order": "none"}, "notes_on_the_results": {"notes": ["VASP then ran HSE06 on two of the defect's structures and on the perfect cell, with the atoms held. Those are the states that were stable in r²SCAN or might become so, and the hybrid hasn't tested any other charge. The valence-band top is the perfect cell's highest level, moved by r²SCAN's step from its k-point to the true top, and the gap of 2.5 eV is HSE06's by our DFT code.", "As the Fermi level rises through the gap, the defect's charge goes from +1 to 0. (+1/0) is shallow: no deeper state of its electron was found, and a hydrogen-like model with a calculated band mass of 0.18 free-electron masses binds it by roughly 0.014 eV. No negative state was found to be stable in the gap.", "Counting from the valence-band top, the study from r²SCAN's energies, in the same gap, has (+1/0) shallow, about 0.014 eV from the conduction-band bottom by a hydrogen-like model.", "At a charge of +1, it has 4 In at 2.43 to 2.60 Å and 2 O at 2.88 Å, where O had 4 In at 2.15 to 2.30 Å and 2 O at 2.80 to 2.93 Å.", "In HSE06 some of the charge is in a band at a charge of 0, so that state is left out.", "At a charge of −1 the extra electrons spread widely from each of the search's usual starting structures that settled in PBEsol, whose conduction band lies too low. So four distorted starting structures were relaxed again at a k-point where that band lies 1.04 eV higher. None gave a settled structure with those electrons localised in the gap. A DX centre isn't ruled out.", "These further numbers aren't settled. A state at a charge of 0 isn't counted, since some of the charge is in a band. If it is counted, then by HSE06's own states, at +1 and 0, (+1/0) lies 0.82 eV inside the conduction band. The energy of so spread an electron depends on the cell. At its one k-point, the perfect crystal's lowest empty level lies 1.04 eV above the conduction-band bottom, and the electron gains up to 0.13 eV by exchange with itself.", "A shallow level's depth isn't the hybrid's own, since the model takes its mass and permittivity from the study in r²SCAN. HSE06 often makes so wide a gap too narrow, by a few tenths of an eV or, in the widest, by over 2 eV, so levels may lie further from one edge or both than is given, and one just inside the true gap may be missed.", "The remaining notes are on the crystal's structure and ground state.", "The crystal lies 39 meV per atom above another structure of this formula, a measured one (COD 2310009) in space group Ia-3."]}, "run_times": {"this_property": ["Our DFT code, r²SCAN single point (20 atoms, 36 k-points): 10 s on 4 vCPUs (AMD EPYC).", "Our DFT code, HSE06 single point with band energies (20 atoms, 32 k-points, bands at 2 k-points): 2.6 min on 16 vCPUs (Intel Xeon).", "Our DFT code, r²SCAN single point with band energies (20 atoms, 90 k-points, bands at 4 k-points): 10 s on 4 vCPUs (AMD EPYC).", "Our DFT code, r²SCAN DFPT Γ-point phonons, permittivity and Born charges with their ground state (20 atoms, 72 k-points, further k-points of its own for the field's response): 2.3 min on 16 vCPUs (AMD EPYC).", "pydefect, finite-size charge corrections, 11 runs: 2 to 3 s each on 4 vCPUs, summing to 26 s.", "Its runs, timed or not, include those on the perfect crystal, and the semilocal search for the defect's structures."]}}